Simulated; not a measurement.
{"formula": "CsCaNdBr6", "space_group": "P-31c", "property": "relaxed structure and formation energy", "method": {"name": "r²SCAN+rVV10", "program": "our DFT code"}, "notes": ["A learned potential took the relaxation's first steps, and DFT finished it. No distortion of lower symmetry was looked for, except any that an order of spins or orbitals brings, so the crystal may be unstable against one.", "The hull is built from a list of measured and predicted phases of these elements, in the same method. Most of those were relaxed by a learned potential and then loosely by DFT, which in a few left the potential's cell as it was.", "The formation energy is relative to bcc Cs, fcc Ca, double hcp Nd and solid Br₂.", "Our list of phases has no other structure of this formula, so none was compared.", "Nd is calculated as trivalent, with its 4f electrons held in the core, so their moment and levels are left out. Its PAW file is pslibrary's, regenerated with an added f projector that was set by agreement with VASP.", "Holding 4f in the core leaves false steps in formation energy from one lanthanide to the next. The energy above the hull mostly cancels these steps. A frozen 4f shell overstates the lanthanides' contraction. In our r²SCAN tests against measured cells, insulators' volumes were typically 2% too large with Pr or Nd and 1 to 2% too small with Dy to Tm, against 0.5% too large with Y, La or Lu.", "The gap in r²SCAN+rVV10 is usually too narrow, but the 4f levels that are left out, above all Pr's and Tb's, can really lie inside a wide gap, and make the real one narrower still."], "structure": {"cell": {"a": 7.571, "c": 14.785}, "sites": [["Cs", "2b", 0, 0, 0], ["Ca", "2c", "1/3", "2/3", 0.25], ["Nd", "2d", "2/3", "1/3", 0.25], ["Br", "12i", -0.0009, 0.389, 0.6352]], "relaxed_in": "r²SCAN+rVV10", "before_relaxation": {"source": "a calculated one from the Alexandria database", "space_group": "P-31c", "cell": {"a": 7.633, "c": 15.899}, "sites": [["Cs", "2b", 0, 0, 0], ["Ca", "2c", "1/3", "2/3", 0.25], ["Nd", "2d", "2/3", "1/3", 0.25], ["Br", "12i", 0.0008, 0.3811, 0.6441]]}}, "values": {"formation_energy_eV_per_atom": -2.17, "energy_above_hull_meV_per_atom": 52, "band_gap_eV": 4.94, "gap_is_direct": false, "least_direct_gap_eV": 4.95, "density_g_per_cm3": 3.6, "volume_Å3_per_atom": 40.78, "magnetic_order_without_4f_moments": "none", "dimensions_of_bonding": 3, "is_polar": false, "nearest_neighbours_Å": {"Ca–Br": 2.89, "Nd–Br": 2.9, "Cs–Br": 3.56}, "neighbours": {"Cs": "6 Br at 3.56 Å [CsBr₆ octahedron]", "Ca": "6 Br at 2.89 Å [CaBr₆ octahedron, angles 82 to 102°]", "Nd": "6 Br at 2.90 Å [NdBr₆ octahedron, angles 82 to 102°]", "Br": "1 Ca at 2.89 Å, 1 Nd at 2.90 Å and 1 Cs at 3.56 Å"}, "lowest_mixture_of_other_formulas": [{"formula": "CsCaBr3", "space_group": "I4/mcm", "share_of_atoms": 0.556, "formation_energy_eV_per_atom": -2.256, "structure_is_by_analogy": true}, {"formula": "NdBr3", "space_group": "P6_3/m", "share_of_atoms": 0.444, "formation_energy_eV_per_atom": -2.179, "structure_is_by_analogy": true}], "energy_above_that_mixture_meV_per_atom": 52}, "notes_on_the_results": {"notes": ["Through its 6 Br, Ca shares edges with 3 Nd. Through its 6 Br, Nd shares edges with 3 Ca. That count leaves out Cs.", "No moments survive from a start with parallel spins.", "The band gap is indirect, from a point near k = (0.31, 0, 0) to a point near k = (0.22, 0.22, 0.11). At their nearest, the two edges' k-points lie 0.19 Å⁻¹ apart. The least direct gap lies at a point near k = (0.33, 0, 0). Here k is in the reciprocal axes of the conventional cell."], "on_the_method": {"known_error": "On compounds with a large volume per atom in our tests, it missed measured formation enthalpies by 0.06 eV per atom and volumes by 1.7% on average. Its competing phases and elements may have used any of our builds. Put on one zero, their energies agreed within 0.13 meV per atom in nine of ten, but about one magnetic run in fifty ended in another state."}}, "run_times": {"relaxation_and_ground_state": ["The learned potential PET-OMat, first guess at the structure, which DFT may not use (18 atoms): 11 s on 4 vCPUs (AMD EPYC).", "Our DFT code, r²SCAN+rVV10 single point (18 atoms, 18 k-points, spin-polarised): 22 s on 4 vCPUs (Intel Xeon).", "Our DFT code, r²SCAN+rVV10 relaxation, 3 runs (18 atoms): from 10 s (18 k-points, 2 steps) to 18 s (18 k-points, 8 steps) on 16 vCPUs (Intel Xeon), summing to 38 s.", "Our DFT code, r²SCAN+rVV10 single point with band energies, 3 runs (18 atoms, 18 k-points): from 8 s (bands at 11 k-points) to 19 s (bands at 30 k-points) on 16 vCPUs (Intel Xeon), summing to 43 s.", "Together these used 24 vCPU-minutes."]}}